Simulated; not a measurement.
{"formula": "V2RhPd3", "space_group": "Pmm2", "property": "plasma frequency and Fermi velocity", "method": {"name": "r²SCAN", "program": "The DFT code and BoltzTraP2 26.3.1", "known_error": "In our tests on 28 metals, its plasma frequencies missed the measured ones by 13% in the median and were mostly too high, most of all in the magnets Fe and FeSn, at 1.7 and 2.6 times the measured."}, "notes": ["BoltzTraP2 interpolated the bands from 5083 irreducible k-points. The sums over the Fermi surface are at 300 K, without spin–orbit coupling. The plasma frequency is Drude's, unscreened. All electrons are taken to have one mean free path λ, which isn't calculated. Correlations that make electrons heavier are left out.", "These are the figures of the magnetic order that is given, and can change much with that order.", "The remaining notes are on the crystal's structure and ground state.", "r²SCAN can give a metal moments that are too large, or that the real one lacks, and can choose the wrong order."], "structure": {"cell": {"a": 2.745, "b": 3.706, "c": 8.36}, "sites": [["V", "1a", 0, 0, 0], ["V", "1d", 0.5, 0.5, 0.486], ["Rh", "1a", 0, 0, 0.3397], ["Pd", "1a", 0, 0, 0.6595], ["Pd", "1d", 0.5, 0.5, 0.1614], ["Pd", "1d", 0.5, 0.5, 0.8368]], "relaxed_in": "r²SCAN", "starting_structure": "a calculated one from the Open Quantum Materials Database"}, "values": {"plasma_frequency_eV": 2.85, "rms_fermi_velocity_1e5_m_per_s": 2.45, "resistivity_times_mean_free_path_1e-16_ohm_m2": 17.9, "lowest_plasma_frequency_eV": 2.45, "highest_plasma_frequency_eV": 3.5, "resistivity_times_mean_free_path_along_best_axis_1e-16_ohm_m2": 13.8, "resistivity_times_mean_free_path_along_worst_axis_1e-16_ohm_m2": 21.8}, "ground_state": {"method": "r²SCAN", "program": "dft", "energy_above_hull_meV_per_atom": 43, "magnetic_order": "antiferromagnetic"}, "notes_on_the_results": {"notes": ["The plasma frequency is 3.50 eV along a, 2.48 along c and 2.45 along b, with a root mean square of 2.85. On their own k-mesh, these sums have 0.74 states per eV and atom at the Fermi level.", "The resistivity times λ is 13.8 × 10⁻¹⁶ Ω m² along a, 20.4 along b and 21.8 along c, with a harmonic mean of 17.9."]}, "run_times": {"this_property": ["r²SCAN single point with band energies, 47 runs (24 atoms, 288 k-points, spin-polarised): from 68 s (bands at 54 k-points) to 8.8 min (bands at 242 k-points) on 16 vCPUs, summing to 3.0 h.", "BoltzTraP2, band interpolation and Boltzmann transport, 5 runs (24 atoms): from 4 s (28 bands, 54 irreducible k-points) to 26 s (30 bands, 1,904 irreducible k-points) on 4 vCPUs (Intel Xeon), summing to 47 s.", "BoltzTraP2, band interpolation and Boltzmann transport (24 atoms, 30 bands, 5,083 irreducible k-points): 1.7 min on 32 vCPUs (Intel Xeon).", "Together these used 49 vCPU-hours."]}}